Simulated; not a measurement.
{"formula": "Yb4Ru7Sb6", "space_group": "Im-3m", "property": "orbital make-up of the electronic states", "method": {"name": "r²SCAN, with Löwdin's projections of the states", "program": "our DFT code", "known_error": "In our tests on 61 crystals, our DFT code and VASP agreed within 0.05 eV on a centre and 1 point on a share nine times in ten, but another choice of orbitals often changes a share by 10 to 60% of itself, and typically moves a centre by 0.1 eV, or by 0.3 for an early metal's d and 0.7 for a metal's p."}, "notes": ["Our DFT code projects the states on free atoms' orbitals, made orthogonal by Löwdin's method, and our own script averages over energy, so counts and shares are approximate.", "A shell's centre is the mean energy of the middle 80% of its filled states, over all its element's atoms, and its marks are the means around their 10% and 90% points. Its count includes its share of the bonds, so a formally empty shell has one too.", "Energies are from the Fermi level, and states are counted down to −12 eV, or −17 for Yb 5d, Sb 5s and Sb 5p. A shell may have gaps between its marks, so its centre is a mean and needn't be a level. Weight in a distant band can pull a mark far out, and the centre too.", "Densities of states are of both spins, and are converged to about 5%, except beside narrow peaks and in dips. Those at the Fermi level are averaged over about 0.1 eV, so beside a steep edge they take in its tail.", "The rest of the states lies in shells that aren't named, such as most elements' outer s, or in no orbital, as between the atoms. Most metals' empty p shells aren't projected on, so their neighbours' counts and shares take in part of that weight.", "The d shell of Yb is wide enough to take in part of the neighbours' states, so its weight in the filled states and at the Fermi level can be too high.", "These states are calculated without spin–orbit coupling, which would split Sb 5p and Yb 4f.", "The remaining notes are on the crystal's structure and ground state.", "r²SCAN binds trivalent Yb too weakly, by about 0.6 eV for each Yb atom beyond its usual error, and divalent YbCl₂ by 0.4, in our tests against measurement. It also puts Yb's filled 4f levels too high, which narrows the gap of a compound of divalent Yb or closes it.", "r²SCAN can give a metal moments that are too large, or that the real one lacks, and can choose the wrong order."], "caution": "The crystal's structure or ground state is in some doubt; see the notes after the results.", "structure": {"cell": {"a": 8.666}, "sites": [["Yb", "8c", 0.25, 0.25, 0.25], ["Ru", "2a", 0, 0, 0], ["Ru", "12d", 0.25, 0, 0.5], ["Sb", "12e", 0.3131, 0, 0]], "relaxed_in": "r²SCAN", "starting_structure": "a calculated one from the Open Quantum Materials Database"}, "values": {"filled_shells": {"Yb 5d": {"electrons_per_atom": 2.1, "centre_eV": null, "lower_mark_eV": null, "upper_mark_eV": -0.8}, "Yb 4f": {"electrons_per_atom": 13.5, "centre_eV": -0.81, "lower_mark_eV": -1.6, "upper_mark_eV": -0.3}, "Ru 4d": {"electrons_per_atom": 7.5, "centre_eV": -2.0, "lower_mark_eV": -4.3, "upper_mark_eV": -0.6}, "Sb 5s": {"electrons_per_atom": 1.3, "centre_eV": -10.15, "lower_mark_eV": -11.2, "upper_mark_eV": -6.6}, "Sb 5p": {"electrons_per_atom": 3.3, "centre_eV": -3.66, "lower_mark_eV": -5.5, "upper_mark_eV": -1.1}}, "states_at_the_fermi_level_per_eV_per_atom": 0.88, "mean_states_per_eV_per_atom_in_ranges_from_the_fermi_level": {"−1.5 to 0 eV": 2.82, "−0.3 to 0 eV": 1.27, "0 to 0.3 eV": 0.77, "0 to 1.5 eV": 0.46}, "shares_at_the_fermi_level_percent": {"Yb 4f": 46, "Ru 4d": 35, "Sb 5p": 8, "Yb 5d": 6, "the rest": 4}, "states_at_the_fermi_level_per_eV_per_atom_of_its_element": {"Yb 5d": 0.22, "Yb 4f": 1.72, "Ru 4d": 0.75, "Sb 5s": 0.005, "Sb 5p": 0.21}}, "ground_state": {"method": "r²SCAN", "program": "our DFT code", "energy_above_hull_meV_per_atom": 28, "magnetic_order": "ferromagnetic"}, "notes_on_the_results": {"notes": ["Part of Yb 5d lies far down, among the s bands, which pull its lower mark down to −10.2 eV, and can pull its centre too, which comes out at −3.72 eV, so neither is given as a value.", "Within 1.5 eV of the Fermi level the density of states, per eV and atom and averaged over about 0.1 eV, is highest (4.30) at −0.65 eV. It stays above half of that from −1.38 to −0.28 eV. Within 1.5 eV of the Fermi level it is lowest (0.29) at +1.05 eV.", "The remaining notes are on the crystal's structure and ground state.", "Spin–orbit coupling takes the ground state's density of states at the Fermi level from 0.88 to 1.29 per eV per atom. So large a change may come from a sharp peak, and is then unreliable."]}, "run_times": {"this_property": ["Our DFT code, r²SCAN single point with density of states (17 atoms, 6×6×6 k-mesh, 11×11×11 k-mesh for the density of states, spin-polarised): 76 s on 16 vCPUs (AMD EPYC)."]}}